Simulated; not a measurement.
{"formula": "Rb3HClF", "space_group": "P2_1/m", "property": "relaxed structure and formation energy", "method": {"name": "r²SCAN+rVV10", "program": "dft"}, "notes": ["A learned potential took the relaxation's first steps, and DFT finished it. No distortion of lower symmetry was looked for, except any that an order of spins or orbitals brings, so the crystal may be unstable against one.", "The hull is built from a list of measured and predicted phases of these elements, in the same method. Most of those were relaxed by a learned potential and then loosely by DFT, which in a few left the potential's cell as it was.", "A label such as Rb1 counts that element's sites, in the structure's order.", "The formation energy is relative to bcc Rb, H₂ molecules, Cl₂ molecules and F₂ molecules.", "Our list of phases has no other structure of this formula, so none was compared.", "The gap in r²SCAN+rVV10 is typically 20 to 30% too narrow, by our tests."], "values": {"formation_energy_eV_per_atom": -1.798, "energy_above_hull_meV_per_atom": 28, "cohesive_energy_eV_per_atom": 2.97, "band_gap_eV": 3.79, "gap_is_direct": false, "least_direct_gap_eV": 3.91, "density_g_per_cm3": 3.08, "volume_Å3_per_atom": 28.06, "magnetic_order": "none", "dimensions_of_bonding": 3, "is_polar": false, "nearest_neighbours_Å": {"Rb–F": 2.69, "Rb–H": 3.0, "Rb–Cl": 3.28}, "neighbours": {"Rb1": "1 F at 2.69 Å, 3 H (1 at 3.00 and 2 at 3.01 Å) and 2 Cl at 3.30 Å [RbFH₃Cl₂ octahedron, uneven bonds, angles 81 to 95°]", "Rb2": "3 F (2 at 2.71 and 1 at 2.79 Å) and 3 Cl (1 at 3.34 and 2 at 3.36 Å) [RbF₃Cl₃ octahedron, angles 79 to 104°]", "Rb3": "1 F at 2.74 Å, 3 H (1 at 3.00 and 2 at 3.02 Å) and 2 Cl at 3.28 Å [RbFH₃Cl₂ octahedron, uneven bonds, angles 81 to 94°]", "H": "6 Rb (2 at 3.00, 2 at 3.01 and 2 at 3.02 Å)", "Cl": "7 Rb at 3.28 to 3.36 Å", "F": "5 Rb at 2.69 to 2.79 Å"}, "shortest_distances_of_other_pairs_Å": {"Rb–Rb": 3.52}, "lowest_mixture_of_other_formulas": [{"formula": "RbCl", "space_group": "Pm-3m", "share_of_atoms": 0.333, "formation_energy_eV_per_atom": -2.282, "structure_is_from": "the Materials Project"}, {"formula": "RbF", "space_group": "Fm-3m", "share_of_atoms": 0.333, "formation_energy_eV_per_atom": -2.916, "structure_is_from": "the Materials Project"}, {"formula": "RbH", "space_group": "Fm-3m", "share_of_atoms": 0.333, "formation_energy_eV_per_atom": -0.279, "structure_is_from": "the Materials Project"}], "energy_above_that_mixture_meV_per_atom": 28}, "structure": {"cell": {"a": 7.403, "b": 4.272, "c": 10.901, "beta": 102.38}, "sites": [["Rb", "2e", 0.0377, 0.25, 0.1613], ["Rb", "2e", 0.2209, 0.25, 0.5164], ["Rb", "2e", 0.5637, 0.25, 0.1655], ["H", "2e", 0.2368, 0.25, 0.9489], ["Cl", "2e", 0.653, 0.25, 0.6884], ["F", "2e", 0.8709, 0.25, 0.3572]], "relaxed_in": "r²SCAN+rVV10", "before_relaxation": {"source": "a calculated one from the Alexandria database", "space_group": "P2_1/m", "cell": {"a": 7.574, "b": 4.371, "c": 11.154, "beta": 102.33}, "sites": [["Rb", "2e", 0.0357, 0.25, 0.1615], ["Rb", "2e", 0.2225, 0.25, 0.5166], ["Rb", "2e", 0.5615, 0.25, 0.1644], ["H", "2e", 0.2367, 0.25, 0.9501], ["Cl", "2e", 0.6532, 0.25, 0.6913], ["F", "2e", 0.869, 0.25, 0.3576]]}}, "notes_on_the_results": {"notes": ["The RbCl in the mixture lies 5 meV per atom below its usual form, which is in space group Fm-3m (COD 9009736).", "No moments survive from a start with parallel spins.", "The band gap is indirect, from a point near k = (0, 0.38, 0) to the zone-boundary point k = (0, 0, 0.5). The least direct gap lies at the zone-boundary point k = (0, 0, 0.5). Here k is in the reciprocal axes of the conventional cell."], "on_the_method": {"known_error": "On compounds with a large volume per atom in our tests, it missed measured formation enthalpies by 0.06 eV per atom and volumes by 1.7% on average. Its competing phases and elements may have used any of our builds. Put on one zero, their energies agreed within 0.13 meV per atom in nine of ten, but about one magnetic run in fifty ended in another state."}}, "run_times": {"relaxation_and_ground_state": ["The learned potential PET-MAD, first guess at the structure, which DFT may not use (12 atoms): 16 s on 4 vCPUs (AMD EPYC).", "r²SCAN+rVV10 single point (12 atoms, 30 k-points, spin-polarised): 16 s on 4 vCPUs (Intel Xeon).", "r²SCAN+rVV10 relaxation, 2 runs (12 atoms): 5 s (30 k-points, 6 steps) and 13 s (120 k-points, 2 steps) on 16 vCPUs (AMD EPYC).", "r²SCAN+rVV10 single point with band energies, 2 runs (12 atoms, 30 k-points): 5 s (bands at 37 k-points) and 7 s (bands at 85 k-points) on 16 vCPUs.", "r²SCAN+rVV10 single point with band energies (12 atoms, 30 k-points, bands at 22 k-points): 16 s on 4 vCPUs (Intel Xeon).", "Together these used 11 vCPU-minutes."]}}